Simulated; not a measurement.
{"formula": "CaO", "space_group": "Fm-3m", "property": "sound speeds, the Debye temperature, and rough estimates of the thermal conductivity", "method": {"name": "Christoffel's equation for sound, starting from the crystal as relaxed in r²SCAN", "program": "VASP 6.6.1", "run_in": "r²SCAN", "by_quantity": ["Debye temperature, longitudinal speed of sound, transverse speed of sound: r²SCAN, from the elastic constants"], "in_general": "The elastic constants, from strained cells in the ground state's own method, give the speeds and the Debye temperature. Cahill's model gives the conductivity of a glass, and Slack's formula a rough one for the crystal, with no scattering calculated and the anharmonicity guessed from Poisson's ratio. In our test on 51 measured crystals, with r²SCAN's elastic constants, Slack's was typically off by a factor of 2.6, either way. The ground state's own program gives the stresses. Our own scripts fit the elastic constants to them, and apply the published formulas."}, "values": {"longitudinal_sound_speed_of_a_polycrystal_in_km/s": 8.17, "shear_sound_speed_of_a_polycrystal_in_km/s": 4.92, "Debye_mean_of_the_sound_speeds_in_km/s": 5.44, "highest_sound_speed_in_any_direction_in_km/s": 8.26, "lowest_sound_speed_in_any_direction_in_km/s": 4.85, "acoustic_impedance_of_a_polycrystal_in_MRayl": 27.7, "Debye_temperature_from_the_elastic_constants_in_K": 676, "least_lattice_thermal_conductivity_at_300_K_by_Cahill's_model_in_W/(m_K)": 1.33, "lattice_thermal_conductivity_at_300_K_by_Slack's_formula_in_W/(m_K)": 78.7}, "structure": {"cell": {"a": 4.792}, "sites": [["Ca", "4a", 0, 0, 0], ["O", "4b", 0.5, 0.5, 0.5]], "relaxed_in": "r²SCAN", "starting_structure": "a measured one from the Crystallography Open Database"}, "notes_on_the_results": {"notes": ["Sound, from the elastic constants by VASP's r²SCAN: in a polycrystal 8.17 km/s lengthwise and 4.92 in shear, from a bulk modulus of 117 GPa, a shear modulus of 82.0 GPa and a density of 3.39 g/cm³. Its acoustic impedance is 27.7 MRayl.", "The three waves' speeds in km/s are 8.26, 4.85 and 4.85 along a. Over all directions they range from 4.85 to 8.26.", "Debye temperature: 676 K, from a mean speed of 5.44 km/s, which is over the single crystal's directions and weights the slowest waves most.", "Cahill's model gives 1.33 W/(m K) at 300 K for the conductivity that its lattice would have as a glass, which is roughly the least that it could have.", "Slack's formula gives 79 W/(m K) at 300 K, for 2 atoms in the primitive cell and a Grüneisen parameter of 1.35, which is only guessed from Poisson's ratio, 0.22. No scattering of phonons was calculated."]}, "run_times": {"this_calculation": ["The learned potential PET-OMat, finite-difference Hessian to precondition DFT's relaxation, 2 runs (2 atoms): 1 s each on 4 vCPUs (AMD EPYC).", "VASP, r²SCAN relaxation in a fixed cell for the elastic constants, 2 runs (2 atoms, 9×9×9 k-mesh, 1 step): 19 s each on 4 vCPUs (AMD EPYC).", "Together these used 2.7 vCPU-minutes."]}}